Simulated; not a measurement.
{"formula": "Y6AgSe5", "space_group": "C2/m", "property": "orbital make-up of the electronic states", "method": {"name": "r²SCAN, with Löwdin's projections of the states", "program": "our DFT code", "known_error": "In our tests on 61 crystals, our DFT code and VASP agreed within 0.05 eV on a centre and 1 point on a share nine times in ten, but another choice of orbitals often changes a share by 10 to 60% of itself, and typically moves a centre by 0.1 eV, or by 0.3 for an early metal's d and 0.7 for a metal's p."}, "notes": ["Our DFT code projects the states on free atoms' orbitals, made orthogonal by Löwdin's method, and our own script averages over energy, so counts and shares are approximate.", "A shell's centre is the mean energy of the middle 80% of its filled states, over all its element's atoms, and its marks are the means around their 10% and 90% points. Its count includes its share of the bonds, so a formally empty shell has one too.", "Energies are from the Fermi level, and states are counted down to −12 eV, or −17 for Y 4d and Se 4p. A shell may have gaps between its marks, so its centre is a mean and needn't be a level. Weight in a distant band can pull a mark far out, and the centre too.", "Densities of states are of both spins, and are converged to about 5%, except beside narrow peaks and in dips. Those at the Fermi level are averaged over about 0.1 eV, so beside a steep edge they take in its tail.", "The rest of the states lies in shells that aren't named, such as most elements' outer s, or in no orbital, as between the atoms. Most metals' empty p shells aren't projected on, so their neighbours' counts and shares take in part of that weight.", "The d shell of Y is wide enough to take in part of the neighbours' states, so its weight in the filled states and at the Fermi level can be too high.", "These states are calculated without spin–orbit coupling, which would split Se 4p."], "structure": {"cell": {"a": 7.105, "b": 12.316, "c": 7.096, "beta": 109.56}, "sites": [["Ag", "2a", 0, 0, 0], ["Y", "4i", 0.248, 0, 0.7511], ["Y", "8j", 0.253, 0.3342, 0.7538], ["Se", "2d", 0, 0.5, 0.5], ["Se", "4g", 0, 0.3347, 0], ["Se", "4h", 0, 0.1703, 0.5]], "relaxed_in": "r²SCAN", "starting_structure": "a calculated one from the Alexandria database"}, "values": {"filled_shells": {"Ag 4d": {"electrons_per_atom": 9.7, "centre_eV": -5.66, "lower_mark_eV": -5.9, "upper_mark_eV": -5.1}, "Y 4d": {"electrons_per_atom": 2.2, "centre_eV": null, "lower_mark_eV": null, "upper_mark_eV": -0.4}, "Se 4p": {"electrons_per_atom": 4.6, "centre_eV": -4.99, "lower_mark_eV": -6.1, "upper_mark_eV": -4.1}}, "states_at_the_fermi_level_per_eV_per_atom": 0.39, "mean_states_per_eV_per_atom_in_ranges_from_the_fermi_level": {"−1.5 to 0 eV": 0.39, "−0.3 to 0 eV": 0.35, "0 to 0.3 eV": 0.39, "0 to 1.5 eV": 0.56}, "shares_at_the_fermi_level_percent": {"Y 4d": 77, "Se 4p": 8, "Ag 4d": 1, "the rest": 15}, "states_at_the_fermi_level_per_eV_per_atom_of_its_element": {"Ag 4d": 0.037, "Y 4d": 0.59, "Se 4p": 0.073}}, "ground_state": {"method": "r²SCAN", "program": "our DFT code", "energy_above_hull_meV_per_atom": 0, "magnetic_order": "none"}, "notes_on_the_results": {"notes": ["Part of Y 4d lies far down, among the s bands, which pull its lower mark down to −9.4 eV, and can pull its centre too, which comes out at −3.17 eV, so neither is given as a value.", "Within 1.5 eV of the Fermi level the density of states, per eV and atom and averaged over about 0.1 eV, is highest (0.86) at the upper end of that range. Unaveraged, it is under 0.002, as in a gap or a very light band, from about −3.02 to −1.32 eV."]}, "run_times": {"this_property": ["Our DFT code, r²SCAN single point with density of states (12 atoms, 6×6×6 k-mesh, 1,210-point k-mesh for the density of states): 60 s on 16 vCPUs (AMD EPYC)."]}}